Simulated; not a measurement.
{"formula": "C16H48Si8", "space_group": "P-1", "property": "orbital make-up of the electronic states", "method": {"name": "r²SCAN+rVV10, with Löwdin's projections of the states", "program": "our DFT code", "known_error": "In our tests on 61 crystals, our DFT code and VASP agreed within 0.05 eV on a centre and 1 point on a share nine times in ten, but another choice of orbitals often changes a share by 10 to 60% of itself, and typically moves a centre by 0.1 eV, or by 0.3 for an early metal's d and 0.7 for a metal's p."}, "notes": ["Our DFT code projects the states on free atoms' orbitals, made orthogonal by Löwdin's method, and our own script averages over energy, so counts and shares are approximate.", "A shell's centre is the mean energy of the middle 80% of its filled states, over all its element's atoms, and its marks are the means around their 10% and 90% points. Its count includes its share of the bonds, so a formally empty shell has one too.", "Energies are from the valence-band top, and states are counted down to −12 eV, or −17 for Si 3p and C 2p. A shell may have gaps between its marks, so its centre is a mean and needn't be a level. Weight in a distant band can pull a mark far out, and the centre too.", "The shares of the highest filled and the lowest empty state are means over any states that are degenerate with them. Those within 0.3 eV can differ, since a flatter band nearby can outweigh that state.", "The rest of the states lies in shells that aren't named, such as most elements' outer s, or in no orbital, as between the atoms.", "The remaining notes are on the crystal's structure and ground state.", "In a crystal of molecules, the gap in r²SCAN+rVV10 was typically 35 to 45% narrower than by G₀W₀ in our tests."], "caution": "The crystal's structure or ground state is in some doubt; see the notes after the results.", "values": {"filled_shells": {"Si 3p": {"electrons_per_atom": 2.4, "centre_eV": null, "lower_mark_eV": null, "upper_mark_eV": -0.4}, "C 2p": {"electrons_per_atom": 3.6, "centre_eV": -4.39, "lower_mark_eV": -6.0, "upper_mark_eV": -2.2}, "H 1s": {"electrons_per_atom": 0.6, "centre_eV": -4.8, "lower_mark_eV": -5.8, "upper_mark_eV": -3.2}}, "shares_within_0.3_eV_of_the_valence_band_top_percent": {"Si 3p": 79, "C 2p": 10, "H 1s": 5, "the rest": 6}, "shares_within_0.3_eV_of_the_conduction_band_bottom_percent": {"Si 3p": 50, "C 2p": 9, "H 1s": 5, "the rest": 36}, "shares_of_the_highest_filled_state_percent": {"Si 3p": 79, "C 2p": 11, "H 1s": 5, "the rest": 5}, "shares_of_the_lowest_empty_state_percent": {"Si 3p": 49, "C 2p": 10, "H 1s": 4, "the rest": 37}}, "structure": {"cell": {"a": 9.045, "b": 9.031, "c": 9.686, "alpha": 77.37, "beta": 84.72, "gamma": 65.63}, "sites": [["Si", "2i", -0.0038, 0.1565, 0.0662], ["Si", "2i", 0.0476, 0.8748, 0.1619], ["Si", "2i", 0.1454, 0.1707, 0.6748], ["Si", "2i", 0.3128, 0.7001, 0.2421], ["C", "2i", 0.1061, 0.1609, 0.4906], ["C", "2i", 0.1899, 0.6939, 0.8564], ["C", "2i", 0.1298, 0.3856, 0.6723], ["C", "2i", 0.1666, 0.2226, 0.0776], ["C", "2i", 0.3497, 0.4765, 0.2565], ["C", "2i", 0.3558, 0.7263, 0.4197], ["C", "2i", 0.3591, 0.0161, 0.7203], ["C", "2i", 0.4647, 0.7481, 0.1155], ["H", "2i", -0.0088, 0.2592, 0.4489], ["H", "2i", 0.0099, 0.4784, 0.6363], ["H", "2i", 0.104, 0.0421, 0.4858], ["H", "2i", 0.1695, 0.6976, 0.7459], ["H", "2i", 0.2196, 0.567, 0.9148], ["H", "2i", 0.1248, 0.3565, 0.0379], ["H", "2i", 0.1482, 0.4006, 0.7773], ["H", "2i", 0.203, 0.1762, 0.4202], ["H", "2i", 0.2706, 0.4391, 0.3353], ["H", "2i", 0.205, 0.1968, 0.1871], ["H", "2i", 0.28, 0.6919, 0.5039], ["H", "2i", 0.2952, 0.7222, 0.8606], ["H", "2i", 0.2203, 0.4136, 0.6009], ["H", "2i", 0.3299, 0.4514, 0.1559], ["H", "2i", 0.2727, 0.1613, 0.0156], ["H", "2i", 0.3373, 0.854, 0.418], ["H", "2i", 0.3795, 0.8967, 0.6956], ["H", "2i", 0.3893, 0.9945, 0.8316], ["H", "2i", 0.4753, 0.3973, 0.2887], ["H", "2i", 0.4643, 0.7175, 0.0126], ["H", "2i", 0.4134, 0.3237, 0.8401], ["H", "2i", 0.4827, 0.6468, 0.4476], ["H", "2i", 0.4444, 0.0608, 0.6567], ["H", "2i", 0.4419, 0.8793, 0.0986]], "relaxed_in": "r²SCAN+rVV10", "starting_structure": "a measured one from the Crystallography Open Database"}, "ground_state": {"method": "r²SCAN+rVV10", "program": "our DFT code", "energy_above_hull_meV_per_atom": 57, "magnetic_order": "none"}, "notes_on_the_results": {"notes": ["Part of Si 3p lies far down, among the s bands, which pull its lower mark down to −9.9 eV, and can pull its centre too, which comes out at −2.83 eV, so neither is given as a value.", "The remaining notes are on the crystal's structure and ground state.", "The crystal's relaxation moved far from the starting structure.", "Its volume ends 6% smaller than in the measured structure from which it began. The calculation leaves out thermal and zero-point expansion."]}, "run_times": {"this_property": ["Our DFT code, r²SCAN+rVV10 single point with density of states (72 atoms, 3×3×3 k-mesh, 294-point k-mesh for the density of states): 2.3 min on 16 vCPUs (AMD EPYC)."]}}